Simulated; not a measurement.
{"series": "Loss of C2H4 from M(C2H4)(CO)5 as a neutral molecule, in the gas", "what_changes": "the central atom, M", "about": "These values are gathered from the members' own records, and the series may have further members that aren't given here. A pair of members is compared in the methods that have both. The methods disagree on it if two put it in opposite orders, each by more than any stated margin, and it's otherwise too close to tell if one is within that margin. Signs are counted likewise. A percentage is null where the mean size is within the margin. Agreement between methods doesn't show that they're right.", "quantities": [{"quantity": "the reaction's enthalpy at 298 K, in kJ/mol", "methods_and_checks": ["Single points, in Gaussian bases, on PBE0-D3(BJ) structures, with shared vibrational and spin–orbit terms. CCSD(T) is in a triple-zeta basis, with MP2's correction to quadruple zeta. A member may never have been made. The check that follows covers only the members that are marked as within it. On 25 measured binding enthalpies of neutral ligands (mostly CO on transition metals, and amines and ethers on group 13), ωB97M-V is off by a mean of 13 kJ/mol (12%), and misses the marks that were set beforehand."], "members": [{"member": "Cr(C2H4)(CO)5", "note": "It's within the check. The DFT code warned of Cr(C2H4)(CO)5 in CCSD(T) (failed full ci check), so that method's value is less sure.", "ωB97M-V": 110.7, "PBE0-D3(BJ)": 116.2, "r²SCAN-D4": 120.7, "ωB97M(2)": 138.0, "CCSD(T)": 126.0}, {"member": "Mo(C2H4)(CO)5", "note": "It's within the check.", "ωB97M-V": 118.2, "PBE0-D3(BJ)": 118.0, "r²SCAN-D4": 117.5, "ωB97M(2)": 128.7, "CCSD(T)": 122.3}, {"member": "W(C2H4)(CO)5", "note": "It's within the check.", "ωB97M-V": 144.3, "PBE0-D3(BJ)": 142.6, "r²SCAN-D4": 138.6, "ωB97M(2)": 153.2, "CCSD(T)": 140.7}], "agreement": {"margin": 4.0, "all methods": {"on_each_member's_sign": {"agree": 3, "disagree": 0}, "on_each_pair's_order": {"agree": 2, "disagree": 1}}, "PBE0-D3(BJ) against ωB97M-V": {"on_each_member's_sign": {"agree": 3, "disagree": 0}, "on_each_pair's_order": {"agree": 2, "disagree": 0, "too_close_to_tell": 1}, "mean_difference": 1.2, "mean_absolute_difference_as_percent_of_the_mean_size": 2.0, "mean_absolute_difference_in_changes_between_members_as_percent_of_their_mean_size": 21.4}, "r²SCAN-D4 against ωB97M-V": {"on_each_member's_sign": {"agree": 3, "disagree": 0}, "on_each_pair's_order": {"agree": 2, "disagree": 0, "too_close_to_tell": 1}, "mean_difference": 1.2, "mean_absolute_difference_as_percent_of_the_mean_size": 4.4, "mean_absolute_difference_in_changes_between_members_as_percent_of_their_mean_size": 46.7}, "ωB97M(2) against ωB97M-V": {"on_each_member's_sign": {"agree": 3, "disagree": 0}, "on_each_pair's_order": {"agree": 2, "disagree": 1}, "mean_difference": 15.6, "mean_absolute_difference_as_percent_of_the_mean_size": 12.5, "mean_absolute_difference_in_changes_between_members_as_percent_of_their_mean_size": 54.8}, "CCSD(T) against ωB97M-V": {"on_each_member's_sign": {"agree": 3, "disagree": 0}, "on_each_pair's_order": {"agree": 2, "disagree": 0, "too_close_to_tell": 1}, "mean_difference": 5.27, "mean_absolute_difference_as_percent_of_the_mean_size": 6.2, "mean_absolute_difference_in_changes_between_members_as_percent_of_their_mean_size": 56.3}}}]}